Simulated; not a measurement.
{"material": "amorphous In₅₅Si₂₆W₁₉ oxide", "family": "amorphous oxide semiconductors", "design": {"base": "In", "second": "Si", "second_percent": 26, "third": "W", "third_percent": 19, "fourth": null, "fourth_percent": 0}, "nominal_atomic_percent": {"In": 18.87, "O": 65.69, "Si": 8.92, "W": 6.52}, "method": "One cell of this glass, which learned potentials quenched from the melt and DFT then relaxed. One cell's values scatter about the glass's. Springs kept the hot anions from pairing. So fast a quench leaves more disorder than a real glass has, and the composition may really crystallise or unmix. VASP then calculated the cells in r²SCAN+rVV10 at one k-point, without spin. A cell counts as relaxed if no force is over 0.15 eV/Å. A learned potential proposes how the ions follow a strain or a field, and directions in which it slides are pinned. That can leave one cell's modulus a fifth too high. The moduli are Voigt's averages, an upper bound. Neighbours are counted within 1.32 times the cation's usual distance to its three nearest anions, and their means are over the cations. The mean bond length averages each kind of bond's median. The formation energy is from the elements' crystals and molecules, whose runs had their own cutoff and k-meshes, with no correction. The electrons' responses are plain r²SCAN's. The spectrum is of independent electrons on a finer mesh, with the empty bands raised by HSE06's shift. Tauc's line is fitted where α is 30,000 to 200,000 per cm, and no gap is given where it ends well below the cells' lowest transitions. The index is at 633 nm, from ε∞ in a finite field, with that spectrum's dispersion.", "check_against_measurements": {"summary": "Against measurements on dense films and bulk glasses of oxides and oxynitrides, this method's mean error, and its root-mean-square error in a change, were: density 1% low and 5% (45 cases); Young's modulus 18% low and 21% (29 cases); index 1% high and 3% (34 cases); dielectric constant κ 3% low and 37% (76 cases); Tauc gap 13% low and 23% (31 cases, and 1 with no value). Over amorphous materials of all sorts, they were 1% high and 2% for 50 bond lengths, and 1% high and 13% for 53 coordination numbers. No formation energy or thermal conductivity was compared.", "properties": {"density": {"bar": "met", "least_change_taken_as_resolved": "12%"}, "Young's modulus": {"bar": "missed, with an error in a change of 21% (23% among films), against a bar of 11% and 64% for predicting no change", "least_change_taken_as_resolved": "26%"}, "refractive index": {"bar": "missed, with an error in a change of 4.1% among films, against a bar of 3.5% and 19% for predicting no change", "least_change_taken_as_resolved": "7%"}, "dielectric constant κ": {"bar": "missed, with an error in a change of 37% (45% among films), against a bar of 15% and 90% for predicting no change", "least_change_taken_as_resolved": "57%"}, "mean bond length": {"bar": "missed, with an error in a change of 2.7% among films, against a bar of 2% and 22% for predicting no change", "least_change_taken_as_resolved": "4%"}, "mean coordination number": {"bar": "missed, with an error in a change of 13% (15% among films), against a bar of 10% and 69% for predicting no change", "least_change_taken_as_resolved": "17%"}}}, "atoms_in_the_cell": {"In": 18, "O": 64, "Si": 8, "W": 7}, "density_g_per_cm3": 5.896, "youngs_modulus_gpa": 85.469, "mean_coordination": 5.152, "mean_bond_length_angstrom": 1.996, "formation_energy_ev_per_atom": -2.223, "static_dielectric_constant": 11.496, "refractive_index": 1.903, "tauc_gap_ev": 4.147, "bulk_modulus_gpa": 70.558, "shear_modulus_gpa": 32.921, "electronic_dielectric_constant": 3.493, "hse06_gap_between_levels_at_gamma_ev": 3.779, "failures": [], "structure_from_the_learned_potential": {"cubic_cell_side_angstrom": 10.963, "positions_angstrom": {"In": [[4.335, 0.057, 1.155], [4.003, 9.654, 4.318], [7.785, 0.966, 10.816], [9.789, 10.514, 4.592], [2.713, 1.423, 9.797], [0.591, 6.891, 7.772], [7.51, 2.197, 3.015], [1.98, 8.633, 10.292], [7.392, 8.207, 5.277], [10.689, 3.507, 5.324], [3.985, 6.782, 5.401], [4.492, 3.383, 4.558], [8.669, 4.016, 8.741], [10.777, 1.562, 8.263], [7.667, 1.71, 6.461], [9.595, 5.022, 2.428], [7.761, 7.419, 0.614], [10.51, 2.602, 0.574]], "O": [[9.546, 6.937, 10.846], [5.323, 10.501, 2.9], [0.208, 1.516, 4.662], [8.319, 9.979, 9.863], [9.869, 8.17, 8.246], [1.268, 8.696, 1.477], [9.541, 10.947, 7.39], [7.242, 4.78, 9.942], [3.381, 10.933, 5.902], [3.832, 2.039, 0.622], [1.209, 3.231, 6.883], [1.62, 0.413, 7.972], [2.744, 10.878, 2.98], [9.262, 8.927, 1.527], [10.345, 5.228, 8.876], [7.425, 0.378, 1.878], [0.184, 9.768, 10.439], [3.238, 8.029, 3.262], [5.187, 4.442, 0.637], [5.414, 8.215, 4.916], [5.834, 0.284, 10.434], [6.542, 2.812, 4.951], [0.131, 10.625, 2.92], [7.572, 5.433, 1.495], [2.99, 10.449, 10.715], [8.718, 4.249, 4.695], [6.69, 7.589, 9.703], [0.81, 2.101, 9.967], [7.746, 9.594, 3.788], [1.054, 6.721, 9.935], [9.388, 6.654, 3.599], [10.694, 4.733, 0.557], [1.181, 1.991, 1.87], [7.143, 3.896, 7.223], [2.962, 4.077, 2.057], [6.873, 0.755, 8.075], [0.652, 10.122, 5.739], [1.722, 8.708, 8.154], [5.021, 6.91, 7.419], [5.206, 2.809, 2.706], [7.785, 6.348, 6.195], [6.531, 8.767, 1.46], [5.02, 9.761, 8.39], [0.608, 4.358, 3.612], [2.888, 3.696, 9.174], [7.229, 2.82, 0.841], [9.799, 0.585, 0.806], [3.059, 5.152, 4.414], [10.837, 6.251, 5.907], [9.537, 2.785, 7.027], [0.673, 7.979, 3.982], [9.131, 2.212, 9.728], [9.389, 2.982, 2.376], [7.338, 9.012, 7.266], [4.151, 3.601, 6.609], [8.445, 1.078, 4.692], [5.701, 5.287, 4.85], [9.515, 8.545, 5.384], [2.445, 5.839, 7.266], [3.896, 7.67, 9.93], [2.842, 8.457, 5.932], [2.697, 2.332, 4.195], [1.648, 6.256, 2.28], [4.286, 1.343, 8.507]], "Si": [[6.847, 9.948, 2.502], [1.735, 7.801, 2.77], [10.368, 7.281, 4.725], [10.653, 5.916, 10.368], [4.291, 3.36, 1.455], [5.476, 0.362, 8.823], [2.067, 4.93, 3.114], [6.825, 4.351, 0.461]], "W": [[2.689, 4.076, 7.494], [5.218, 7.977, 8.813], [1.544, 1.231, 3.397], [8.765, 9.526, 8.214], [7.251, 4.754, 5.638], [10.601, 9.959, 1.18], [2.054, 9.997, 6.76]]}}, "structure_relaxed_by_dft": {"cubic_cell_side_angstrom": 10.903, "positions_angstrom": {"In": [[4.342, 0.041, 1.164], [4.015, 9.615, 4.306], [7.733, 0.964, 10.731], [9.738, 10.489, 4.636], [2.697, 1.415, 9.75], [0.589, 6.841, 7.741], [7.445, 2.185, 2.994], [1.994, 8.581, 10.23], [7.388, 8.114, 5.231], [10.643, 3.579, 5.331], [3.977, 6.74, 5.318], [4.425, 3.356, 4.528], [8.606, 4.028, 8.682], [10.716, 1.568, 8.203], [7.607, 1.711, 6.434], [9.513, 5.017, 2.409], [7.697, 7.373, 0.609], [10.445, 2.586, 0.572]], "O": [[9.523, 6.86, 10.897], [5.336, 10.492, 2.931], [0.131, 1.567, 4.642], [8.288, 9.921, 9.799], [9.802, 8.085, 8.223], [1.271, 8.682, 1.486], [9.507, 10.867, 7.287], [7.207, 4.823, 9.897], [3.485, 10.888, 5.928], [3.825, 2.008, 0.601], [1.224, 3.217, 6.893], [1.616, 0.429, 7.926], [2.729, 10.808, 2.992], [9.179, 8.889, 1.52], [10.298, 5.214, 8.847], [7.404, 0.373, 1.85], [0.173, 9.678, 10.362], [3.249, 7.971, 3.252], [5.12, 4.449, 0.61], [5.419, 8.169, 4.866], [5.792, 0.232, 10.368], [6.456, 2.795, 4.936], [0.096, 10.571, 2.921], [7.487, 5.405, 1.524], [2.977, 10.381, 10.674], [8.633, 4.213, 4.644], [6.701, 7.583, 9.626], [0.801, 2.094, 9.914], [7.762, 9.508, 3.763], [1.085, 6.681, 9.907], [9.28, 6.649, 3.613], [10.691, 4.683, 0.585], [1.176, 1.954, 1.864], [7.064, 3.843, 7.201], [2.903, 4.032, 2.015], [6.852, 0.703, 8.032], [0.774, 10.139, 5.6], [1.688, 8.678, 8.093], [5.035, 6.815, 7.335], [5.16, 2.801, 2.679], [7.754, 6.283, 6.206], [6.456, 8.721, 1.462], [4.94, 9.698, 8.299], [0.561, 4.362, 3.564], [2.91, 3.712, 9.185], [7.134, 2.799, 0.801], [9.743, 0.586, 0.77], [3.007, 5.117, 4.369], [10.769, 6.141, 5.871], [9.484, 2.797, 6.983], [0.688, 7.899, 3.983], [9.063, 2.218, 9.647], [9.295, 2.974, 2.333], [7.265, 8.921, 7.224], [4.169, 3.617, 6.591], [8.326, 1.046, 4.662], [5.661, 5.279, 4.768], [9.515, 8.499, 5.436], [2.437, 5.833, 7.232], [3.903, 7.6, 9.838], [2.87, 8.412, 5.912], [2.637, 2.316, 4.224], [1.635, 6.236, 2.219], [4.266, 1.358, 8.451]], "Si": [[6.838, 9.891, 2.499], [1.743, 7.763, 2.756], [10.312, 7.227, 4.724], [10.634, 5.871, 10.35], [4.249, 3.345, 1.421], [5.431, 0.34, 8.758], [2.025, 4.906, 3.059], [6.756, 4.344, 0.454]], "W": [[2.707, 4.074, 7.495], [5.221, 7.916, 8.712], [1.493, 1.201, 3.409], [8.713, 9.457, 8.146], [7.174, 4.713, 5.606], [10.539, 9.902, 1.166], [2.108, 9.97, 6.723]]}}, "run_times": ["melt and quench on the learned potential PET-MAD-S 1.6 (with VASP's single points, to correct its pressure), 6 runs (96 to 101 atoms): 3,456 to 5,032 s each on 16 vCPUs (AMD EPYC).", "r²SCAN+rVV10 relaxation in VASP, 6 runs (96 to 101 atoms): 501 to 4,022 s each on 16 vCPUs (AMD EPYC, Intel Xeon).", "r²SCAN response to a field in VASP, 4 runs (96 to 101 atoms): 1,204 to 3,341 s each on 16 vCPUs (AMD EPYC, Intel Xeon).", "r²SCAN+rVV10 force constants in VASP, 4 runs (96 to 101 atoms): 832 to 1,239 s each on 16 vCPUs (AMD EPYC).", "r²SCAN+rVV10 elastic constants in VASP, 6 runs (96 to 101 atoms): 1,565 to 1,987 s each on 16 vCPUs (AMD EPYC).", "HSE06 levels in VASP, 4 runs (96 to 101 atoms): 316 to 395 s each on 16 vCPUs (AMD EPYC).", "r²SCAN optical spectrum in VASP, 4 runs (96 to 101 atoms): 1,097 to 2,611 s each on 16 vCPUs (AMD EPYC, Intel Xeon).", "r²SCAN response to a field in VASP (again, by damped steps, as the Born charges had missed their sum rule) (97 atoms): 6,365 s on 16 vCPUs (AMD EPYC)."]}